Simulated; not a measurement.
{"material": "amorphous Sc₀.₆Ga₀.₄O₁.₅ on 4H-SiC", "family": "amorphous insulators on GaN and silicon carbide", "design": {"channel": "4H-SiC", "host": "Sc", "guest": "Ga", "share": 0.4, "nitrogen": 0}, "what": "one periodic stack of amorphous Sc₀.₆Ga₀.₄O₁.₅ and 4H-SiC(0001), with two interfaces", "formula": "Ga17Sc25C120H24O75Si120", "method": "Quenched from the melt with the learned potential PET-MAD, and partly relaxed in r²SCAN with the channel's inner planes held. The barriers use this stack's line-up, HSE06 edges for the channel, and dielectric-dependent PBE0 edges for the vibrating glass. The channel is two mirrored halves, whose backs are capped with hydrogen and face each other across a gap.", "check_against_measurements": {"summary": "Barriers for holes were compared with 18 photoemission values from three groups, mostly of simple oxides on GaN. A change of insulator within one group's values was 0.63 eV off, against 1.03 eV for predicting no change, but among the metal oxides alone it was hardly better than predicting no change. Barriers for electrons failed the same check (1.6 eV off, no better than no change), and oxynitrides, the interface's own dipole and the other properties are unchecked.", "properties": {"barrier for holes": {"bar": "missed, with an error in a change of 0.63 eV, where 0.5 was allowed and predicting no change gives 1.03", "least_change_taken_as_resolved": "0.65 eV"}}, "failed": {"barrier for electrons": "an error in a change of 1.63 eV, against a bar of 0.50 and 1.60 for predicting no change"}}, "known_limit": "Against 12 measured cases on GaN and SiC, ten of this method's conduction edges were within about 0.8 eV, as often high as low. MgO's was about 3 eV too low, and that of an oxide of Al and Ti 1.5 eV too high. So a change in the barrier for electrons between insulators was no better than predicting none.", "caveats": ["By our own rule, a cell is partly crystallised if its cations' strongest Bragg peak is over half a perfect crystal's. Glassy ones have 0.15 to 0.4 of it, and some lie between.", "The hybrid's gaps of these glasses can miss those of real films by about 2 eV either way. Silica's is 9.9 eV against a measured 8.9 (Afanas'ev and Stesmans, 2000), and MgO's barriers on GaN are 2.3 eV for holes and 0.1 for electrons, against a measured 1.2 and 2.8 (Supardan and colleagues, 2019)."], "quench_ps": 13.8, "partly_crystallised": false, "strongest_bragg_peak_of_the_cations": 0.295, "barriers_ev": {"electrons": 0.306, "holes": 1.984}, "r2scan_gap_at_one_k_point_ev": 2.653, "largest_force_left_ev_angstrom": 0.442, "structure_from_learned_potential": {"lattice_angstrom": [[9.228, 5.328, 0.0], [-9.228, 5.328, 0.0], [0.0, 0.0, 45.678]], "sites_fractional": [["Si", 0.9983, 0.5032, 0.6016], ["Si", 0.1704, 0.8377, 0.6], ["Si", 0.9983, 0.0034, 0.6008], ["Si", 0.1699, 0.3398, 0.6021], ["Si", 0.3375, 0.6685, 0.5992], ["Si", 0.3351, 0.166, 0.5993], ["Si", 0.4991, 0.4992, 0.5998], ["Si", 0.6658, 0.831, 0.5975], ["Si", 0.5037, 0.0001, 0.5989], ["Si", 0.6668, 0.3343, 0.6], ["Si", 0.8341, 0.6675, 0.5992], ["Si", 0.8362, 0.17, 0.6005], ["C", 0.1675, 0.6683, 0.5874], ["C", 0.3359, 0.0007, 0.5857], ["C", 0.1674, 0.1696, 0.5878], ["C", 0.3347, 0.501, 0.5859], ["C", 0.5013, 0.8342, 0.5849], ["C", 0.5004, 0.3338, 0.5861], ["C", 0.6667, 0.6641, 0.5856], ["C", 0.833, 0.0019, 0.5859], ["C", 0.669, 0.1689, 0.5865], ["C", 0.833, 0.5007, 0.5862], ["C", 0.002, 0.8365, 0.5867], ["C", 0.0025, 0.3376, 0.5874], ["Si", 0.1664, 0.6666, 0.5453], ["Si", 0.3335, 0.9999, 0.5446], ["Si", 0.1665, 0.1674, 0.5455], ["Si", 0.3332, 0.4997, 0.5448], ["Si", 0.5, 0.8335, 0.5442], ["Si", 0.5001, 0.3335, 0.5448], ["Si", 0.6664, 0.6657, 0.5444], ["Si", 0.8335, 0.0008, 0.5447], ["Si", 0.6673, 0.1672, 0.5449], ["Si", 0.8333, 0.4999, 0.5449], ["Si", 0.0005, 0.8341, 0.545], ["Si", 0.0007, 0.3344, 0.5455], ["C", 0.1667, 0.5, 0.5312], ["C", 0.3333, 0.8333, 0.5312], ["C", 0.1667, 1.0, 0.5312], ["C", 0.3333, 0.3333, 0.5312], ["C", 0.5, 0.6667, 0.5312], ["C", 0.5, 0.1667, 0.5312], ["C", 0.6667, 0.5, 0.5312], ["C", 0.8333, 0.8333, 0.5312], ["C", 0.6667, 1.0, 0.5312], ["C", 0.8333, 0.3333, 0.5312], ["C", 0.0, 0.6667, 0.5312], ["C", 0.0, 0.1667, 0.5312], ["Si", 0.1667, 0.5, 0.4897], ["Si", 0.3333, 0.8333, 0.4897], ["Si", 0.1667, 1.0, 0.4897], ["Si", 0.3333, 0.3333, 0.4897], ["Si", 0.5, 0.6667, 0.4897], ["Si", 0.5, 0.1667, 0.4897], ["Si", 0.6667, 0.5, 0.4897], ["Si", 0.8333, 0.8333, 0.4897], ["Si", 0.6667, 1.0, 0.4897], ["Si", 0.8333, 0.3333, 0.4897], ["Si", 0.0, 0.6667, 0.4897], ["Si", 0.0, 0.1667, 0.4897], ["C", 0.1667, 0.6667, 0.4759], ["C", 0.3333, 0.0, 0.4759], ["C", 0.1667, 0.1667, 0.4759], ["C", 0.3333, 0.5, 0.4759], ["C", 0.5, 0.8333, 0.4759], ["C", 0.5, 0.3333, 0.4759], ["C", 0.6667, 0.6667, 0.4759], ["C", 0.8333, 0.0, 0.4759], ["C", 0.6667, 0.1667, 0.4759], ["C", 0.8333, 0.5, 0.4759], ["C", 0.0, 0.8333, 0.4759], ["C", 0.0, 0.3333, 0.4759], ["Si", 0.1667, 0.6667, 0.4346], ["Si", 0.3333, 0.0, 0.4346], ["Si", 0.1667, 0.1667, 0.4346], ["Si", 0.3333, 0.5, 0.4346], ["Si", 0.5, 0.8333, 0.4346], ["Si", 0.5, 0.3333, 0.4346], ["Si", 0.6667, 0.6667, 0.4346], ["Si", 0.8333, 0.0, 0.4346], ["Si", 0.6667, 0.1667, 0.4346], ["Si", 0.8333, 0.5, 0.4346], ["Si", 0.0, 0.8333, 0.4346], ["Si", 0.0, 0.3333, 0.4346], ["C", 1.0, 0.5, 0.4209], ["C", 0.1667, 0.8333, 0.4209], ["C", 0.0, 0.0, 0.4209], ["C", 0.1667, 0.3333, 0.4209], ["C", 0.3333, 0.6667, 0.4209], ["C", 0.3333, 0.1667, 0.4209], ["C", 0.5, 0.5, 0.4209], ["C", 0.6667, 0.8333, 0.4209], ["C", 0.5, 1.0, 0.4209], ["C", 0.6667, 0.3333, 0.4209], ["C", 0.8333, 0.6667, 0.4209], ["C", 0.8333, 0.1667, 0.4209], ["Si", 1.0, 0.5, 0.3795], ["Si", 0.1667, 0.8333, 0.3795], ["Si", 0.0, 0.0, 0.3795], ["Si", 0.1667, 0.3333, 0.3795], ["Si", 0.3333, 0.6667, 0.3795], ["Si", 0.3333, 0.1667, 0.3795], ["Si", 0.5, 0.5, 0.3795], ["Si", 0.6667, 0.8333, 0.3795], ["Si", 0.5, 1.0, 0.3795], ["Si", 0.6667, 0.3333, 0.3795], ["Si", 0.8333, 0.6667, 0.3795], ["Si", 0.8333, 0.1667, 0.3795], ["C", 0.1667, 0.6667, 0.3656], ["C", 0.3333, 0.0, 0.3656], ["C", 0.1667, 0.1667, 0.3656], ["C", 0.3333, 0.5, 0.3656], ["C", 0.5, 0.8333, 0.3656], ["C", 0.5, 0.3333, 0.3656], ["C", 0.6667, 0.6667, 0.3656], ["C", 0.8333, 0.0, 0.3656], ["C", 0.6667, 0.1667, 0.3656], ["C", 0.8333, 0.5, 0.3656], ["C", 0.0, 0.8333, 0.3656], ["C", 0.0, 0.3333, 0.3656], ["H", 0.1667, 0.6667, 0.3422], ["H", 0.3333, 0.0, 0.3422], ["H", 0.1667, 0.1667, 0.3422], ["H", 0.3333, 0.5, 0.3422], ["H", 0.5, 0.8333, 0.3422], ["H", 0.5, 0.3333, 0.3422], ["H", 0.6667, 0.6667, 0.3422], ["H", 0.8333, 0.0, 0.3422], ["H", 0.6667, 0.1667, 0.3422], ["H", 0.8333, 0.5, 0.3422], ["H", 0.0, 0.8333, 0.3422], ["H", 0.0, 0.3333, 0.3422], ["Si", 0.9998, 0.5014, 0.9999], ["Si", 0.1646, 0.834, 0.0004], ["Si", 0.0024, 0.0025, 1.0], ["Si", 0.1679, 0.3317, 0.9996], ["Si", 0.3325, 0.6688, 0.9977], ["Si", 0.3367, 0.1691, 0.0002], ["Si", 0.5008, 0.4998, 0.999], ["Si", 0.6669, 0.8331, 0.0], ["Si", 0.503, 0.002, 0.0006], ["Si", 0.669, 0.337, 0.0002], ["Si", 0.8351, 0.6687, 1.0], ["Si", 0.8358, 0.1688, 0.0009], ["C", 0.1667, 0.6679, 0.0132], ["C", 0.3343, 0.0006, 0.0137], ["C", 0.1689, 0.167, 0.0137], ["C", 0.3338, 0.5014, 0.0124], ["C", 0.5, 0.8334, 0.0132], ["C", 0.5015, 0.3347, 0.0138], ["C", 0.667, 0.6665, 0.0134], ["C", 0.8348, 0.0011, 0.0137], ["C", 0.669, 0.1694, 0.014], ["C", 0.8344, 0.5023, 0.014], ["C", 0.9995, 0.8353, 0.014], ["C", 0.0024, 0.3353, 0.0137], ["Si", 0.1668, 0.6668, 0.0547], ["Si", 0.3334, 0.0, 0.0551], ["Si", 0.1671, 0.1667, 0.0551], ["Si", 0.3334, 0.5005, 0.0543], ["Si", 0.4996, 0.8329, 0.0547], ["Si", 0.5002, 0.3337, 0.0551], ["Si", 0.6665, 0.6664, 0.0548], ["Si", 0.8336, 0.0001, 0.0551], ["Si", 0.6671, 0.1672, 0.0552], ["Si", 0.8335, 0.5005, 0.0551], ["Si", 0.9997, 0.8336, 0.0552], ["Si", 0.0006, 0.3339, 0.055], ["C", 0.1667, 0.5, 0.0688], ["C", 0.3333, 0.8333, 0.0688], ["C", 0.1667, 1.0, 0.0688], ["C", 0.3333, 0.3333, 0.0688], ["C", 0.5, 0.6667, 0.0688], ["C", 0.5, 0.1667, 0.0688], ["C", 0.6667, 0.5, 0.0688], ["C", 0.8333, 0.8333, 0.0688], ["C", 0.6667, 1.0, 0.0688], ["C", 0.8333, 0.3333, 0.0688], ["C", 0.0, 0.6667, 0.0688], ["C", 0.0, 0.1667, 0.0688], ["Si", 0.1667, 0.5, 0.1102], ["Si", 0.3333, 0.8333, 0.1102], ["Si", 0.1667, 1.0, 0.1102], ["Si", 0.3333, 0.3333, 0.1102], ["Si", 0.5, 0.6667, 0.1102], ["Si", 0.5, 0.1667, 0.1102], ["Si", 0.6667, 0.5, 0.1102], ["Si", 0.8333, 0.8333, 0.1102], ["Si", 0.6667, 1.0, 0.1102], ["Si", 0.8333, 0.3333, 0.1102], ["Si", 0.0, 0.6667, 0.1102], ["Si", 0.0, 0.1667, 0.1102], ["C", 0.1667, 0.6667, 0.1241], ["C", 0.3333, 0.0, 0.1241], ["C", 0.1667, 0.1667, 0.1241], ["C", 0.3333, 0.5, 0.1241], ["C", 0.5, 0.8333, 0.1241], ["C", 0.5, 0.3333, 0.1241], ["C", 0.6667, 0.6667, 0.1241], ["C", 0.8333, 0.0, 0.1241], ["C", 0.6667, 0.1667, 0.1241], ["C", 0.8333, 0.5, 0.1241], ["C", 0.0, 0.8333, 0.1241], ["C", 0.0, 0.3333, 0.1241], ["Si", 0.1667, 0.6667, 0.1654], ["Si", 0.3333, 0.0, 0.1654], ["Si", 0.1667, 0.1667, 0.1654], ["Si", 0.3333, 0.5, 0.1654], ["Si", 0.5, 0.8333, 0.1654], ["Si", 0.5, 0.3333, 0.1654], ["Si", 0.6667, 0.6667, 0.1654], ["Si", 0.8333, 0.0, 0.1654], ["Si", 0.6667, 0.1667, 0.1654], ["Si", 0.8333, 0.5, 0.1654], ["Si", 0.0, 0.8333, 0.1654], ["Si", 0.0, 0.3333, 0.1654], ["C", 1.0, 0.5, 0.179], ["C", 0.1667, 0.8333, 0.179], ["C", 0.0, 0.0, 0.179], ["C", 0.1667, 0.3333, 0.179], ["C", 0.3333, 0.6667, 0.179], ["C", 0.3333, 0.1667, 0.179], ["C", 0.5, 0.5, 0.179], ["C", 0.6667, 0.8333, 0.179], ["C", 0.5, 1.0, 0.179], ["C", 0.6667, 0.3333, 0.179], ["C", 0.8333, 0.6667, 0.179], ["C", 0.8333, 0.1667, 0.179], ["Si", 1.0, 0.5, 0.2205], ["Si", 0.1667, 0.8333, 0.2205], ["Si", 0.0, 0.0, 0.2205], ["Si", 0.1667, 0.3333, 0.2205], ["Si", 0.3333, 0.6667, 0.2205], ["Si", 0.3333, 0.1667, 0.2205], ["Si", 0.5, 0.5, 0.2205], ["Si", 0.6667, 0.8333, 0.2205], ["Si", 0.5, 1.0, 0.2205], ["Si", 0.6667, 0.3333, 0.2205], ["Si", 0.8333, 0.6667, 0.2205], ["Si", 0.8333, 0.1667, 0.2205], ["C", 0.1667, 0.6667, 0.2343], ["C", 0.3333, 0.0, 0.2343], ["C", 0.1667, 0.1667, 0.2343], ["C", 0.3333, 0.5, 0.2343], ["C", 0.5, 0.8333, 0.2343], ["C", 0.5, 0.3333, 0.2343], ["C", 0.6667, 0.6667, 0.2343], ["C", 0.8333, 0.0, 0.2343], ["C", 0.6667, 0.1667, 0.2343], ["C", 0.8333, 0.5, 0.2343], ["C", 0.0, 0.8333, 0.2343], ["C", 0.0, 0.3333, 0.2343], ["H", 0.1667, 0.6667, 0.2577], ["H", 0.3333, 0.0, 0.2577], ["H", 0.1667, 0.1667, 0.2577], ["H", 0.3333, 0.5, 0.2577], ["H", 0.5, 0.8333, 0.2577], ["H", 0.5, 0.3333, 0.2577], ["H", 0.6667, 0.6667, 0.2577], ["H", 0.8333, 0.0, 0.2577], ["H", 0.6667, 0.1667, 0.2577], ["H", 0.8333, 0.5, 0.2577], ["H", 0.0, 0.8333, 0.2577], ["H", 0.0, 0.3333, 0.2577], ["O", 0.1806, 0.8506, 0.6367], ["Sc", 0.4957, 0.3258, 0.6627], ["O", 0.664, 0.0586, 0.7835], ["O", 0.8603, 0.7388, 0.7463], ["O", 0.7771, 0.985, 0.7374], ["O", 0.8423, 0.3316, 0.805], ["O", 0.098, 0.6821, 0.8552], ["O", 0.6623, 0.3361, 0.6361], ["O", 0.3671, 0.3679, 0.6914], ["O", 0.6908, 0.0425, 0.9097], ["O", 0.0248, 0.6188, 0.7588], ["O", 0.8342, 0.3447, 0.747], ["O", 0.2303, 0.1836, 0.8081], ["Ga", 0.1621, 0.1691, 0.9325], ["O", 0.6842, 0.1651, 0.8568], ["Sc", 0.0897, 0.8331, 0.7601], ["O", 0.446, 0.8554, 0.7364], ["O", 0.6592, 0.8139, 0.633], ["Sc", 0.5073, 0.3263, 0.7257], ["O", 0.97, 0.5542, 0.6939], ["O", 0.1568, 0.3136, 0.9638], ["Sc", 0.0393, 0.3708, 0.9375], ["O", 0.9972, 0.1724, 0.9153], ["O", 0.5005, 0.988, 0.6349], ["Sc", 0.5174, 0.8259, 0.6642], ["Sc", 0.5098, 0.0454, 0.8824], ["Ga", 0.6073, 0.9033, 0.7579], ["Sc", 0.3689, 0.551, 0.7738], ["O", 0.8395, 0.6787, 0.6355], ["O", 0.0012, 0.694, 0.9115], ["O", 0.6551, 0.4468, 0.7582], ["Ga", 0.0795, 0.5342, 0.877], ["Ga", 0.4113, 0.3179, 0.7933], ["O", 0.781, 0.4964, 0.8563], ["Ga", 0.3966, 0.9954, 0.7188], ["O", 0.3943, 0.6396, 0.6874], ["O", 0.0929, 0.0342, 0.7444], ["Sc", 0.6976, 0.6408, 0.7809], ["O", 0.0157, 0.1742, 0.7014], ["Ga", 0.8783, 0.1182, 0.6702], ["O", 0.3424, 0.1736, 0.9639], ["Sc", 0.1591, 0.8637, 0.8834], ["O", 0.836, 0.1682, 0.9646], ["Ga", 0.3505, 0.6993, 0.9227], ["O", 0.0047, 0.0053, 0.9633], ["O", 0.9751, 0.3609, 0.8592], ["Sc", 0.2108, 0.3167, 0.7207], ["Sc", 0.2699, 0.6941, 0.7156], ["O", 0.9777, 0.002, 0.6364], ["Sc", 0.8708, 0.1945, 0.7306], ["O", 0.2195, 0.5404, 0.7971], ["Sc", 0.6777, 0.1823, 0.9393], ["O", 0.3243, 0.6724, 0.9625], ["O", 0.4135, 0.1332, 0.6884], ["Sc", 0.8522, 0.537, 0.7318], ["O", 0.1579, 0.8446, 0.9647], ["O", 0.8411, 0.185, 0.6362], ["O", 0.49, 0.2067, 0.8049], ["O", 0.0049, 0.8696, 0.8581], ["Ga", 0.9933, 0.8315, 0.9383], ["O", 0.158, 0.9925, 0.9182], ["O", 0.5038, 0.163, 0.9159], ["O", 0.5058, 0.1544, 0.743], ["Sc", 0.906, 0.9163, 0.72], ["Ga", 0.3536, 0.0008, 0.6563], ["O", 0.3719, 0.8732, 0.683], ["Ga", 0.8276, 0.8362, 0.6545], ["O", 0.6657, 0.4121, 0.6942], ["O", 0.6718, 0.8325, 0.9644], ["O", 0.1815, 0.3582, 0.6379], ["O", 0.3569, 0.67, 0.6347], ["Ga", 0.801, 0.3511, 0.8441], ["O", 0.8353, 0.8344, 0.9189], ["Sc", 0.8424, 0.5173, 0.9322], ["O", 0.5741, 0.7264, 0.769], ["Ga", 0.4823, 0.3443, 0.9337], ["O", 0.5079, 0.0142, 0.9647], ["O", 0.3493, 0.3384, 0.754], ["O", 0.792, 0.2093, 0.6911], ["O", 0.8562, 0.3424, 0.9153], ["Sc", 0.8162, 0.3754, 0.6686], ["Ga", 0.0902, 0.122, 0.7788], ["Sc", 0.3341, 0.9959, 0.9411], ["O", 0.6746, 0.3419, 0.9642], ["O", 0.1764, 0.5355, 0.909], ["Ga", 0.3393, 0.5021, 0.6579], ["O", 0.9904, 0.4941, 0.9641], ["Ga", 0.9178, 0.6734, 0.8462], ["O", 0.9175, 0.9962, 0.7967], ["Sc", 0.8395, 0.1311, 0.8083], ["O", 0.8472, 0.0387, 0.8479], ["O", 0.507, 0.7006, 0.9094], ["Sc", 0.8195, 0.9908, 0.9373], ["Sc", 0.858, 0.1662, 0.8819], ["O", 0.8272, 0.7236, 0.8163], ["O", 0.9816, 0.5156, 0.6371], ["O", 0.4879, 0.4864, 0.6363], ["Sc", 0.6362, 0.6651, 0.9319], ["O", 0.3369, 0.0114, 0.8571], ["O", 0.0118, 0.244, 0.7693], ["Sc", 0.0389, 0.4555, 0.7766], ["O", 0.2146, 0.4988, 0.7364], ["O", 0.8459, 0.6732, 0.9638], ["Ga", 0.3094, 0.0528, 0.8197], ["O", 0.9346, 0.8132, 0.685], ["Sc", 0.0114, 0.7025, 0.6634], ["Ga", 0.9022, 0.9135, 0.8328], ["O", 0.3209, 0.3042, 0.9142], ["O", 0.654, 0.4906, 0.9178], ["O", 0.4984, 0.5067, 0.8007], ["O", 0.3388, 0.863, 0.9073], ["O", 0.1906, 0.9107, 0.796], ["O", 0.5073, 0.4962, 0.9634], ["Sc", 0.6559, 0.2481, 0.7759], ["O", 0.2052, 0.8504, 0.7246], ["O", 0.3495, 0.158, 0.6351], ["O", 0.7553, 0.9235, 0.6809]]}, "structure_after_r2scan": {"lattice_angstrom": [[9.228, 5.328, 0.0], [-9.228, 5.328, 0.0], [0.0, 0.0, 45.678]], "sites_fractional": [["Si", 0.9979, 0.5009, 0.601], ["Si", 0.1657, 0.8363, 0.5982], ["Si", 0.997, 0.0016, 0.6005], ["Si", 0.1666, 0.3343, 0.6007], ["Si", 0.3346, 0.6647, 0.5991], ["Si", 0.334, 0.1641, 0.5994], ["Si", 0.4977, 0.496, 0.6], ["Si", 0.6633, 0.8295, 0.601], ["Si", 0.4985, 0.9945, 0.6003], ["Si", 0.6666, 0.3317, 0.5999], ["Si", 0.8333, 0.6659, 0.5997], ["Si", 0.8353, 0.1684, 0.6001], ["C", 0.1664, 0.6669, 0.587], ["C", 0.3349, 0.9994, 0.5856], ["C", 0.1663, 0.1663, 0.5873], ["C", 0.3331, 0.4981, 0.5858], ["C", 0.5002, 0.8316, 0.586], ["C", 0.5, 0.3319, 0.5863], ["C", 0.665, 0.6641, 0.587], ["C", 0.8302, 0.9987, 0.5867], ["C", 0.6654, 0.1641, 0.5871], ["C", 0.8322, 0.4992, 0.5863], ["C", 0.9981, 0.8346, 0.586], ["C", 0.001, 0.3356, 0.5866], ["Si", 0.1663, 0.6662, 0.5451], ["Si", 0.3339, 1.0, 0.5445], ["Si", 0.1663, 0.1665, 0.5453], ["Si", 0.3332, 0.4993, 0.5447], ["Si", 0.5005, 0.8333, 0.5448], ["Si", 0.5001, 0.3333, 0.5448], ["Si", 0.6662, 0.6661, 0.5452], ["Si", 0.8324, 0.9995, 0.5452], ["Si", 0.6662, 0.1659, 0.5452], ["Si", 0.8331, 0.4997, 0.545], ["Si", 0.9993, 0.8338, 0.5448], ["Si", 0.0004, 0.3341, 0.5452], ["C", 0.1667, 0.5, 0.5312], ["C", 0.3333, 0.8333, 0.5312], ["C", 0.1667, 1.0, 0.5312], ["C", 0.3333, 0.3333, 0.5312], ["C", 0.5, 0.6667, 0.5312], ["C", 0.5, 0.1667, 0.5312], ["C", 0.6667, 0.5, 0.5312], ["C", 0.8333, 0.8333, 0.5312], ["C", 0.6667, 1.0, 0.5312], ["C", 0.8333, 0.3333, 0.5312], ["C", 0.0, 0.6667, 0.5312], ["C", 0.0, 0.1667, 0.5312], ["Si", 0.1667, 0.5, 0.4897], ["Si", 0.3333, 0.8333, 0.4897], ["Si", 0.1667, 1.0, 0.4897], ["Si", 0.3333, 0.3333, 0.4897], ["Si", 0.5, 0.6667, 0.4897], ["Si", 0.5, 0.1667, 0.4897], ["Si", 0.6667, 0.5, 0.4897], ["Si", 0.8333, 0.8333, 0.4897], ["Si", 0.6667, 1.0, 0.4897], ["Si", 0.8333, 0.3333, 0.4897], ["Si", 0.0, 0.6667, 0.4897], ["Si", 0.0, 0.1667, 0.4897], ["C", 0.1667, 0.6667, 0.4759], ["C", 0.3333, 0.0, 0.4759], ["C", 0.1667, 0.1667, 0.4759], ["C", 0.3333, 0.5, 0.4759], ["C", 0.5, 0.8333, 0.4759], ["C", 0.5, 0.3333, 0.4759], ["C", 0.6667, 0.6667, 0.4759], ["C", 0.8333, 0.0, 0.4759], ["C", 0.6667, 0.1667, 0.4759], ["C", 0.8333, 0.5, 0.4759], ["C", 0.0, 0.8333, 0.4759], ["C", 0.0, 0.3333, 0.4759], ["Si", 0.1667, 0.6667, 0.4346], ["Si", 0.3333, 0.0, 0.4346], ["Si", 0.1667, 0.1667, 0.4346], ["Si", 0.3333, 0.5, 0.4346], ["Si", 0.5, 0.8333, 0.4346], ["Si", 0.5, 0.3333, 0.4346], ["Si", 0.6667, 0.6667, 0.4346], ["Si", 0.8333, 0.0, 0.4346], ["Si", 0.6667, 0.1667, 0.4346], ["Si", 0.8333, 0.5, 0.4346], ["Si", 0.0, 0.8333, 0.4346], ["Si", 0.0, 0.3333, 0.4346], ["C", 1.0, 0.5, 0.4209], ["C", 0.1667, 0.8333, 0.4209], ["C", 0.0, 0.0, 0.4209], ["C", 0.1667, 0.3333, 0.4209], ["C", 0.3333, 0.6667, 0.4209], ["C", 0.3333, 0.1667, 0.4209], ["C", 0.5, 0.5, 0.4209], ["C", 0.6667, 0.8333, 0.4209], ["C", 0.5, 1.0, 0.4209], ["C", 0.6667, 0.3333, 0.4209], ["C", 0.8333, 0.6667, 0.4209], ["C", 0.8333, 0.1667, 0.4209], ["Si", 1.0, 0.5, 0.3795], ["Si", 0.1667, 0.8333, 0.3795], ["Si", 0.0, 0.0, 0.3795], ["Si", 0.1667, 0.3333, 0.3795], ["Si", 0.3333, 0.6667, 0.3795], ["Si", 0.3333, 0.1667, 0.3795], ["Si", 0.5, 0.5, 0.3795], ["Si", 0.6667, 0.8333, 0.3795], ["Si", 0.5, 1.0, 0.3795], ["Si", 0.6667, 0.3333, 0.3795], ["Si", 0.8333, 0.6667, 0.3795], ["Si", 0.8333, 0.1667, 0.3795], ["C", 0.1667, 0.6667, 0.3656], ["C", 0.3333, 0.0, 0.3656], ["C", 0.1667, 0.1667, 0.3656], ["C", 0.3333, 0.5, 0.3656], ["C", 0.5, 0.8333, 0.3656], ["C", 0.5, 0.3333, 0.3656], ["C", 0.6667, 0.6667, 0.3656], ["C", 0.8333, 0.0, 0.3656], ["C", 0.6667, 0.1667, 0.3656], ["C", 0.8333, 0.5, 0.3656], ["C", 0.0, 0.8333, 0.3656], ["C", 0.0, 0.3333, 0.3656], ["H", 0.1667, 0.6667, 0.3422], ["H", 0.3333, 0.0, 0.3422], ["H", 0.1667, 0.1667, 0.3422], ["H", 0.3333, 0.5, 0.3422], ["H", 0.5, 0.8333, 0.3422], ["H", 0.5, 0.3333, 0.3422], ["H", 0.6667, 0.6667, 0.3422], ["H", 0.8333, 0.0, 0.3422], ["H", 0.6667, 0.1667, 0.3422], ["H", 0.8333, 0.5, 0.3422], ["H", 0.0, 0.8333, 0.3422], ["H", 0.0, 0.3333, 0.3422], ["Si", 0.9988, 0.5004, 0.0001], ["Si", 0.1634, 0.833, 0.0007], ["Si", 0.0011, 0.0015, 0.0002], ["Si", 0.1668, 0.3309, 0.9996], ["Si", 0.3314, 0.668, 0.998], ["Si", 0.3356, 0.1687, 0.0004], ["Si", 0.4999, 0.4991, 0.999], ["Si", 0.6653, 0.8316, 0.0002], ["Si", 0.5015, 0.0009, 0.0008], ["Si", 0.6679, 0.3363, 0.0005], ["Si", 0.8339, 0.6675, 0.0003], ["Si", 0.8344, 0.1675, 0.0009], ["C", 0.1657, 0.6671, 0.0133], ["C", 0.3333, 0.0, 0.0137], ["C", 0.1679, 0.1664, 0.0137], ["C", 0.3329, 0.5007, 0.0123], ["C", 0.4991, 0.8327, 0.0133], ["C", 0.5006, 0.3341, 0.0138], ["C", 0.666, 0.6656, 0.0135], ["C", 0.8335, 0.0, 0.0136], ["C", 0.6679, 0.1686, 0.0139], ["C", 0.8337, 0.5014, 0.014], ["C", 0.9985, 0.8345, 0.0141], ["C", 0.0013, 0.3341, 0.0136], ["Si", 0.1666, 0.6666, 0.0548], ["Si", 0.3332, 0.9999, 0.0551], ["Si", 0.1669, 0.1665, 0.0551], ["Si", 0.3332, 0.5003, 0.0543], ["Si", 0.4994, 0.8327, 0.0548], ["Si", 0.5, 0.3335, 0.0551], ["Si", 0.6663, 0.6661, 0.0549], ["Si", 0.8333, 0.9998, 0.0551], ["Si", 0.6669, 0.1671, 0.0552], ["Si", 0.8333, 0.5003, 0.0552], ["Si", 0.9994, 0.8334, 0.0552], ["Si", 0.0004, 0.3336, 0.055], ["C", 0.1667, 0.5, 0.0688], ["C", 0.3333, 0.8333, 0.0688], ["C", 0.1667, 1.0, 0.0688], ["C", 0.3333, 0.3333, 0.0688], ["C", 0.5, 0.6667, 0.0688], ["C", 0.5, 0.1667, 0.0688], ["C", 0.6667, 0.5, 0.0688], ["C", 0.8333, 0.8333, 0.0688], ["C", 0.6667, 1.0, 0.0688], ["C", 0.8333, 0.3333, 0.0688], ["C", 0.0, 0.6667, 0.0688], ["C", 0.0, 0.1667, 0.0688], ["Si", 0.1667, 0.5, 0.1102], ["Si", 0.3333, 0.8333, 0.1102], ["Si", 0.1667, 1.0, 0.1102], ["Si", 0.3333, 0.3333, 0.1102], ["Si", 0.5, 0.6667, 0.1102], ["Si", 0.5, 0.1667, 0.1102], ["Si", 0.6667, 0.5, 0.1102], ["Si", 0.8333, 0.8333, 0.1102], ["Si", 0.6667, 1.0, 0.1102], ["Si", 0.8333, 0.3333, 0.1102], ["Si", 0.0, 0.6667, 0.1102], ["Si", 0.0, 0.1667, 0.1102], ["C", 0.1667, 0.6667, 0.1241], ["C", 0.3333, 0.0, 0.1241], ["C", 0.1667, 0.1667, 0.1241], ["C", 0.3333, 0.5, 0.1241], ["C", 0.5, 0.8333, 0.1241], ["C", 0.5, 0.3333, 0.1241], ["C", 0.6667, 0.6667, 0.1241], ["C", 0.8333, 0.0, 0.1241], ["C", 0.6667, 0.1667, 0.1241], ["C", 0.8333, 0.5, 0.1241], ["C", 0.0, 0.8333, 0.1241], ["C", 0.0, 0.3333, 0.1241], ["Si", 0.1667, 0.6667, 0.1654], ["Si", 0.3333, 0.0, 0.1654], ["Si", 0.1667, 0.1667, 0.1654], ["Si", 0.3333, 0.5, 0.1654], ["Si", 0.5, 0.8333, 0.1654], ["Si", 0.5, 0.3333, 0.1654], ["Si", 0.6667, 0.6667, 0.1654], ["Si", 0.8333, 0.0, 0.1654], ["Si", 0.6667, 0.1667, 0.1654], ["Si", 0.8333, 0.5, 0.1654], ["Si", 0.0, 0.8333, 0.1654], ["Si", 0.0, 0.3333, 0.1654], ["C", 1.0, 0.5, 0.179], ["C", 0.1667, 0.8333, 0.179], ["C", 0.0, 0.0, 0.179], ["C", 0.1667, 0.3333, 0.179], ["C", 0.3333, 0.6667, 0.179], ["C", 0.3333, 0.1667, 0.179], ["C", 0.5, 0.5, 0.179], ["C", 0.6667, 0.8333, 0.179], ["C", 0.5, 1.0, 0.179], ["C", 0.6667, 0.3333, 0.179], ["C", 0.8333, 0.6667, 0.179], ["C", 0.8333, 0.1667, 0.179], ["Si", 1.0, 0.5, 0.2205], ["Si", 0.1667, 0.8333, 0.2205], ["Si", 0.0, 0.0, 0.2205], ["Si", 0.1667, 0.3333, 0.2205], ["Si", 0.3333, 0.6667, 0.2205], ["Si", 0.3333, 0.1667, 0.2205], ["Si", 0.5, 0.5, 0.2205], ["Si", 0.6667, 0.8333, 0.2205], ["Si", 0.5, 1.0, 0.2205], ["Si", 0.6667, 0.3333, 0.2205], ["Si", 0.8333, 0.6667, 0.2205], ["Si", 0.8333, 0.1667, 0.2205], ["C", 0.1667, 0.6667, 0.2343], ["C", 0.3333, 0.0, 0.2343], ["C", 0.1667, 0.1667, 0.2343], ["C", 0.3333, 0.5, 0.2343], ["C", 0.5, 0.8333, 0.2343], ["C", 0.5, 0.3333, 0.2343], ["C", 0.6667, 0.6667, 0.2343], ["C", 0.8333, 0.0, 0.2343], ["C", 0.6667, 0.1667, 0.2343], ["C", 0.8333, 0.5, 0.2343], ["C", 0.0, 0.8333, 0.2343], ["C", 0.0, 0.3333, 0.2343], ["H", 0.1667, 0.6667, 0.2577], ["H", 0.3333, 0.0, 0.2577], ["H", 0.1667, 0.1667, 0.2577], ["H", 0.3333, 0.5, 0.2577], ["H", 0.5, 0.8333, 0.2577], ["H", 0.5, 0.3333, 0.2577], ["H", 0.6667, 0.6667, 0.2577], ["H", 0.8333, 0.0, 0.2577], ["H", 0.6667, 0.1667, 0.2577], ["H", 0.8333, 0.5, 0.2577], ["H", 0.0, 0.8333, 0.2577], ["H", 0.0, 0.3333, 0.2577], ["O", 0.1658, 0.8527, 0.634], ["Sc", 0.5022, 0.3186, 0.6627], ["O", 0.6236, 0.0118, 0.7821], ["O", 0.8448, 0.6944, 0.7449], ["O", 0.7951, 0.9704, 0.7411], ["O", 0.8336, 0.2845, 0.8034], ["O", 0.1233, 0.6868, 0.8565], ["O", 0.6659, 0.3311, 0.6361], ["O", 0.3881, 0.362, 0.6927], ["O", 0.6851, 0.0419, 0.9097], ["O", 0.0113, 0.5831, 0.7607], ["O", 0.8317, 0.3081, 0.7458], ["O", 0.2221, 0.1465, 0.8036], ["Ga", 0.1612, 0.1685, 0.9327], ["O", 0.6879, 0.1652, 0.8542], ["Sc", 0.0717, 0.7953, 0.7642], ["O", 0.4883, 0.8648, 0.7195], ["O", 0.6568, 0.8172, 0.6373], ["Sc", 0.5041, 0.312, 0.7255], ["O", 0.9981, 0.5456, 0.6967], ["O", 0.154, 0.312, 0.9638], ["Sc", 0.0355, 0.3682, 0.9377], ["O", 0.9941, 0.1696, 0.9153], ["O", 0.4811, 0.9704, 0.6366], ["Sc", 0.4696, 0.7992, 0.6667], ["Sc", 0.5062, 0.0422, 0.8829], ["Ga", 0.6045, 0.8824, 0.752], ["Sc", 0.3632, 0.5338, 0.7786], ["O", 0.8439, 0.6762, 0.6358], ["O", 0.0003, 0.6947, 0.9128], ["O", 0.653, 0.4166, 0.7589], ["Ga", 0.0958, 0.5294, 0.8749], ["Ga", 0.4064, 0.2911, 0.7915], ["O", 0.8281, 0.5249, 0.8371], ["Ga", 0.3969, 0.9779, 0.7186], ["O", 0.3465, 0.5963, 0.6879], ["O", 0.0669, 0.9774, 0.7494], ["Sc", 0.6917, 0.6184, 0.7808], ["O", 0.0545, 0.2173, 0.6965], ["Ga", 0.9157, 0.122, 0.6663], ["O", 0.3411, 0.1725, 0.9639], ["Sc", 0.15, 0.8544, 0.8846], ["O", 0.8336, 0.166, 0.9645], ["Ga", 0.3483, 0.6972, 0.9233], ["O", 0.0019, 0.0032, 0.9635], ["O", 0.974, 0.3553, 0.8597], ["Sc", 0.2282, 0.3488, 0.7207], ["Sc", 0.2195, 0.6592, 0.7151], ["O", 0.9804, 0.003, 0.6367], ["Sc", 0.8828, 0.1729, 0.726], ["O", 0.1979, 0.4917, 0.8016], ["Sc", 0.6746, 0.1809, 0.9398], ["O", 0.3223, 0.6719, 0.9628], ["O", 0.4103, 0.1055, 0.6882], ["Sc", 0.8447, 0.5015, 0.7314], ["O", 0.156, 0.844, 0.9649], ["O", 0.8468, 0.1863, 0.6357], ["O", 0.4761, 0.1715, 0.8033], ["O", 0.017, 0.8708, 0.8546], ["Ga", 0.9913, 0.8314, 0.9393], ["O", 0.1556, 0.992, 0.9184], ["O", 0.5007, 0.1613, 0.9157], ["O", 0.4943, 0.1362, 0.7426], ["Sc", 0.899, 0.876, 0.7211], ["Ga", 0.3305, 0.987, 0.6555], ["O", 0.2834, 0.8133, 0.6793], ["Ga", 0.8396, 0.8298, 0.6559], ["O", 0.6763, 0.3926, 0.6948], ["O", 0.6694, 0.8297, 0.9645], ["O", 0.1714, 0.341, 0.6367], ["O", 0.3478, 0.6557, 0.6347], ["Ga", 0.8172, 0.3552, 0.8402], ["O", 0.8334, 0.8324, 0.9194], ["Sc", 0.8428, 0.5163, 0.9329], ["O", 0.5644, 0.707, 0.7678], ["Ga", 0.4811, 0.3428, 0.9338], ["O", 0.5053, 0.0133, 0.9648], ["O", 0.3572, 0.3351, 0.7533], ["O", 0.801, 0.1931, 0.6886], ["O", 0.8519, 0.3383, 0.9155], ["Sc", 0.8229, 0.3568, 0.6669], ["Ga", 0.0697, 0.1039, 0.7771], ["Sc", 0.3312, 0.9936, 0.9415], ["O", 0.6725, 0.3411, 0.9643], ["O", 0.176, 0.5316, 0.9093], ["Ga", 0.327, 0.4817, 0.6563], ["O", 0.9883, 0.4915, 0.9643], ["Ga", 0.9871, 0.7074, 0.8313], ["O", 0.9215, 0.0431, 0.8034], ["Sc", 0.7587, 0.0759, 0.8166], ["O", 0.8063, 0.9943, 0.8536], ["O", 0.5052, 0.6997, 0.9099], ["Sc", 0.8155, 0.987, 0.9376], ["Sc", 0.8542, 0.1611, 0.8829], ["O", 0.8502, 0.7532, 0.8082], ["O", 0.9864, 0.5099, 0.637], ["O", 0.4833, 0.4771, 0.6367], ["Sc", 0.6349, 0.6623, 0.9319], ["O", 0.3362, 0.0025, 0.8572], ["O", 0.0597, 0.2476, 0.7561], ["Sc", 0.0331, 0.4164, 0.7758], ["O", 0.2321, 0.5187, 0.7425], ["O", 0.8434, 0.6712, 0.9641], ["Ga", 0.2923, 0.0231, 0.8196], ["O", 0.951, 0.7934, 0.6855], ["Sc", 0.0359, 0.6939, 0.6638], ["Ga", 0.8982, 0.9131, 0.8337], ["O", 0.3196, 0.3048, 0.9144], ["O", 0.6538, 0.4871, 0.9175], ["O", 0.4975, 0.4805, 0.8014], ["O", 0.3388, 0.8626, 0.908], ["O", 0.1505, 0.8425, 0.805], ["O", 0.507, 0.4951, 0.9634], ["Sc", 0.6471, 0.2173, 0.7736], ["O", 0.2304, 0.8335, 0.7363], ["O", 0.3482, 0.1566, 0.6354], ["O", 0.8129, 0.9378, 0.6845]]}, "definitions": "The barrier for holes is the channel's valence edge less the insulator's, and that for electrons is the insulator's conduction edge less the channel's. By our own rule, the glass's valence edge passes over one filled level for every 20 anions, which in oxides usually puts it 0.2 to 0.7 eV under the highest, and with nitrogen can put it further. Its conduction edge passes over up to as many empty levels that are spread over fewer than ten atoms.", "run_times": ["r²SCAN and HSE06 on the channel's crystal (8 atoms): 8 s on 16 vCPUs (Intel Xeon).", "melt, quench and vibrations of the glass with PET-MAD, 6 runs (115 atoms): 1,354 to 2,599 s each on 4 vCPUs (AMD EPYC, Intel Xeon).", "r²SCAN relaxation of the glass in the DFT code, 6 runs (115 atoms): 100 to 635 s each on 16 vCPUs (AMD EPYC, Intel Xeon).", "levels of the glass in the DFT code, once with HSE06 and twice with dielectric-dependent PBE0, 6 runs (115 atoms): 388 to 642 s each on 16 vCPUs (AMD EPYC).", "melt and quench of the insulator on the channel with PET-MAD, 10 runs (285 atoms): 927 to 1,971 s each on 16 vCPUs (AMD EPYC, Intel Xeon).", "r²SCAN relaxation of the stack in the DFT code, 10 runs (381 atoms): 204 to 330 s each on 16 vCPUs (AMD EPYC, Intel Xeon)."]}